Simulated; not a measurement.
{"formula": "TaW2Mo", "space_group": "Immm", "property": "surface energy and work function", "of": {"face": "(1 0 1)", "terminations": ["Mo, with W at 0.76 Å beneath it as cut", "W, with Ta at 0.74 Å beneath it as cut"]}, "method": {"name": "r²SCAN on a slab", "program": "dft", "known_error": "In our r²SCAN tests, work functions were 0.2 eV too low on average and up to 0.7 (37 faces of 16 crystals), and five elements' mean surface energies within 21% of measurement; compounds' are untested."}, "notes": ["The surface stress is rough: in our test on one face of a metal, it went from 0.8 to 1.9 N/m with the mesh and the thickness.", "The cut breaks 18.5 W–Mo (2.74 to 3.22 Å), 18.5 W–W (2.76 to 3.19 Å), 9.3 Ta–Mo (2.76 Å), 9.3 Ta–W (2.80 Å), 4.6 Mo–Mo (3.19 Å) and 4.6 Ta–Ta (3.19 Å) bonds per nm², for the two new faces together.", "The slab's two sides differ, so its energy and stress are their means, and any pair of numbers is in the order of the terminations.", "The slab is bare and stoichiometric. A learned potential (PET-OMat) chose its cut and starting positions, from which r²SCAN relaxed it, with its middle held. A reconstruction may have been missed, and no other thickness was tried.", "The values leave out spin–orbit coupling."], "values": {"mean_surface_energy_J_per_m2": 3.78, "work_function_eV": [3.64, 3.93], "mean_tensile_surface_stress_averaged_over_directions_N_per_m": 3.7, "outer_atoms_move_out_from_slab_middle_A": [{"Mo": -0.14}, {"W": -0.22}]}, "structure": {"cell": {"a": 3.189, "b": 4.493, "c": 9.076}, "sites": [["Ta", "2a", 0, 0, 0], ["W", "4j", 0.5, 0, 0.2541], ["Mo", "2c", 0.5, 0.5, 0]], "relaxed_in": "r²SCAN", "starting_structure": "a calculated one from the Alexandria database", "slab": {"atoms": 20, "thickness_A": 15.0, "surface_cell": {"a": 4.49, "b": 5.31, "gamma": 115.0}}}, "ground_state": {"method": "r²SCAN", "program": "dft", "energy_above_hull_meV_per_atom": 6, "magnetic_order": "none"}, "notes_on_the_results": {"notes": ["Another cut of this face gives 3.76 J/m²."]}, "run_times": {"this_property": ["The learned potential PET-OMat, first guess at the structure, which DFT may not use (4 atoms): 11 s on 4 vCPUs (AMD EPYC).", "The learned potential PET-OMat, screening and relaxations of candidate slabs, 4 runs (at most 112 atoms): from 20 s (1 face) to 1.7 min (13 faces) on 16 vCPUs, summing to 2.8 min.", "r²SCAN relaxation in a fixed cell, 6 runs (cell with vacuum): from 36 s (12 atoms, 108 k-points, 5 steps) to 2.2 min (40 atoms, 35 k-points, 6 steps) on 16 vCPUs (Intel Xeon), summing to 7.2 min.", "r²SCAN single point, 4 runs: from 34 s (4 atoms, 3,718 k-points) to 49 s (4 atoms, 3,315 k-points) on 4 vCPUs (AMD EPYC), summing to 2.9 min.", "r²SCAN single point, 7 runs: from 31 s (8 atoms, 1,694 k-points) to 4.1 min (40 atoms, 77 k-points, cell with vacuum) on 16 vCPUs (Intel Xeon), summing to 12 min.", "Together these used 6.1 vCPU-hours.", "These runs were for 6 cuts of its faces together."]}}